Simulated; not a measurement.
{"formula": "YS2", "space_group": "C2/m", "property": "large polarons", "method": {"name": "r²SCAN, by Fröhlich's model and Feynman's solution of it, from the band masses, the Born charges and the vibrations at Γ", "program": "dft", "known_error": "In our tests on six simple semiconductors and halides, the electrons' coupling lay within 20% of the value that follows from measurements in five (listed by Devreese, arXiv:cond-mat/0004497) and was half of it in CuCl (whose measured phonon we took from memory), and holes, edges of d or f bands and compounds of Pb, Bi or Po weren't tested."}, "notes": ["Masses are in electron masses, at the polar phonons' energy from each band edge, and α is the Fröhlich coupling. The model leaves out short-range forces, which can trap a carrier whatever its α.", "Here k is in the reciprocal vectors of the cell that is given.", "The remaining notes are on the crystal's structure and ground state.", "The gap in r²SCAN is typically 20 to 30% too narrow, by our tests."], "values": {"electron_frohlich_coupling": 1.01, "electron_polaron_binding_meV": 39, "electron_polaron_mass_m_e": 0.56, "hole_frohlich_coupling": 1.5, "hole_polaron_binding_meV": 59, "hole_polaron_mass_m_e": 1.6, "mean_longitudinal_polar_phonon_meV": 38}, "structure": {"cell": {"a": 8.836, "b": 4.281, "c": 7.324, "beta": 95.53}, "sites": [["Y", "4i", 0.1779, 0, 0.2216], ["S", "4i", 0.1365, 0, 0.8466], ["S", "4i", 0.3925, 0, 0.5449]], "relaxed_in": "r²SCAN", "starting_structure": "a calculated one from the Open Quantum Materials Database"}, "ground_state": {"method": "r²SCAN", "program": "dft", "energy_above_hull_meV_per_atom": 3, "magnetic_order": "none"}, "notes_on_the_results": {"notes": ["ε∞ is 6.21 and ε₀ is 11.2, and 1/ε∞ − 1/ε₀, as a mean over directions, is 0.0724. The longitudinal polar modes that screen most lie at about 39 meV.", "Electrons, at the zone-boundary point k = (0, 0, 0.5): the conductivity mass is 0.46, and α uses ⟨√m⟩² = 0.53. Summed over the polar modes, α is 1.01, and with a mean phonon of 38 meV the length √(ħ/2mω) is 13.7 Å. The polaron is bound by 39.3 meV, and its mass is 0.56. With the band's anisotropy, the coupling adds to the polaron's mass, to first order, as α = 1.18 would in a round band. By direction and band, the masses run from about 0.22 to 1.1 or more, so one mass stands for them only roughly.", "Holes, at a point near k = (0.89, 0.06, 0.24): the conductivity mass is 1.2, and α uses ⟨√m⟩² = 1.2. Summed over the polar modes, α is 1.50, and with a mean phonon of 38 meV the length √(ħ/2mω) is 9.3 Å. The polaron is bound by 58.5 meV, and its mass is 1.6. With the band's anisotropy, the coupling adds to the polaron's mass, to first order, as α = 1.69 would in a round band. By direction and band, the masses run from about 0.60 to 3.2 or more, so one mass stands for them only roughly.", "Each band within 0.12 eV of an edge is calculated out to 0.4 Å⁻¹ from it, and interpolated smoothly between the calculated directions. The conductivity mass is from the carriers' mean squared speed in those bands, by Boltzmann's weights. Their kT is set to two fifths of the phonons' energy, so that a parabolic band's current would be carried at that energy.", "For the coupling and the range of masses, a band is taken as a parabola in each direction, which understates α and the polaron's mass where it flattens further out. Where it doesn't reach the phonons' energy, the parabola is fitted where it comes nearest to that, and is rough. In the coupling, a split-off band counts by its Boltzmann factor at 300 K, or is left out if it's over 0.04 eV away and flat in some direction. A polaron's mass is the conductivity mass times the factor that Feynman's whole solution gives for the ellipsoid that best fits its band."]}, "run_times": {"this_property": ["r²SCAN DFPT Γ-point phonons, permittivity and Born charges with their ground state (6 atoms, 108 k-points, further k-points of its own for the field's response): 14 s on 16 vCPUs (AMD EPYC).", "r²SCAN single point with band energies, 2 runs (6 atoms, 72 k-points): 5 s (bands at 1 k-point) and 10 s (bands at 105 k-points) on 4 vCPUs (AMD EPYC).", "r²SCAN single point with band energies (6 atoms, 72 k-points, bands at 392 k-points): 7 s on 16 vCPUs (AMD EPYC).", "Together these used 6.6 vCPU-minutes."]}}